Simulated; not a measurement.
{"formula": "CoGaCrO4", "space_group": "P4_122", "property": "lattice thermal conductivity", "of": {"temperature_K": 600}, "method": {"name": "the phonons' Boltzmann equation with three-phonon, four-phonon and isotope scattering but none by spins, and wave-like tunnelling between branches, on forces from r²SCAN+U", "program": "The DFT code, phono3py 4.13 and FourPhonon 1.3, with our own scripts for the force constants", "known_error": "In our test of r²SCAN near 300 K on 44 crystals that are bonded in three dimensions, it lay typically 13% above single crystals' measured values and 50% above polycrystals', and one in ten was off by a factor of 2. None of those was a metal or a magnet, or held hydrogen."}, "notes": ["The conductivity is a mean over directions, for the perfect lattice as it is at 0 K, whether or not that survives to this temperature.", "The force constants were fitted to the forces in 50 randomly displaced supercells, with Born charges found by perturbation theory with PBEsol+U, on the crystal as relaxed in that, with a U of 3.32 eV on Co and 2.8 eV on Cr.", "The forces are those of the ferrimagnetic state that was calculated, at 0 K. Heat that the spins carry is left out, and so is their scattering of phonons. That scattering would lower the lattice's part, above all where the spins are disordered. In our test at 300 K, MnF₂, MnO and MnTe, and NiO and Fe₂O₃ with a U, came out at 0.7 to 1.4 times their measured conductivities, but Cr₂O₃ at 3.4 times.", "The strongest bonds set the cubic forces' share, which says little of a loosely held atom.", "The carriers' medians are weighted by the heat that each mode carries, and that of the free path needn't be the product of the other two. These medians follow whichever modes still carry the heat, so more scattering can raise them.", "Branches are counted from the lowest at each wavevector.", "The phonons' mesh has 245 wavevectors, and a listed mode's share of the heat is that of all its equivalent wavevectors together. The modes nearest Γ also stand for the longer waves that the mesh misses, so their shares, and those of the lowest frequencies, depend on the mesh.", "Tunnelling between branches is in the conductivity, and is left out of the shares of the heat and of the medians.", "The crystal is taken as perfectly ordered, and any mixing of its elements on one kind of site, as in a solid solution, would usually lower the conductivity, and greatly if their masses differ widely.", "An element's sites are numbered in the order in which the structure lists them.", "The heat capacity and the diffusivity too are the vibrations' alone.", "Wavevectors q are in the reciprocal axes of the conventional cell.", "The remaining notes are on the crystal's structure and ground state.", "In our tests on oxides, the gap in r²SCAN with a U missed measured ones by 0.5 eV on average, and was about as often too wide as too narrow.", "r²SCAN+U can choose the wrong magnetic order, or give one to a crystal that really has none."], "structure": {"cell": {"a": 5.915, "c": 8.361}, "sites": [["Co", "4c", 0.2515, 0.2515, 0.375], ["Ga", "4a", 0, 0.2482, 0], ["Cr", "4b", 0.5, 0.2484, 0], ["O", "8d", 0.0223, 0.2488, 0.7625], ["O", "8d", 0.249, 0.4741, 0.9883]], "relaxed_in": "r²SCAN+U (U = 2.3 eV on Co and 1 eV on Cr)", "starting_structure": "a calculated one from the Open Quantum Materials Database"}, "values": {"conductivity_W_per_m_K": 11, "conductivity_by_axis_W_per_m_K": {"a": 11, "b": 11, "c": 12}, "isotopically_pure_conductivity_W_per_m_K": 11, "conductivity_in_100_nm_grains_W_per_m_K": 6.1, "conductivity_by_axis_within_one_100_nm_grain_W_per_m_K": {"a": 5.9, "b": 5.9, "c": 6.5}, "frequency_below_which_heat_is_carried_in_100_nm_grains_cm-1": {"50%": 90, "90%": 187}, "percent_of_heat_by_the_lowest_three_branches_in_100_nm_grains": 74, "lattice_thermal_diffusivity_mm2_per_s": 3.1, "isochoric_heat_capacity_MJ_per_m3_K": 3.65, "heat_carriers": {"median_free_path_nm": 84, "median_speed_km_per_s": 4.0, "median_lifetime_ps": 16, "percent_of_heat_capacity_that_carries_half_the_heat": 0.37}, "frequency_below_which_heat_is_carried_cm-1": {"50%": 68, "90%": 128}, "percent_of_heat_by_frequency_cm-1": {"0 to 40": 19, "40 to 60": 18, "60 to 80": 25, "80 to 100": 14, "100 to 120": 10, "120 to 140": 7, "140 to 160": 1, "160 to 180": 1, "180 to 200": 0, "over 200": 5}, "percent_of_heat_by_branch": {"1": 26, "2": 35, "3": 24, "4": 4, "5": 4, "6": 0, "7 to 84": 7}, "modes_that_carry_the_most_heat": [{"branch": 2, "at": "q = (1/7, 0, 0)", "equivalent_wavevectors": 4, "frequency_cm-1": 35, "speed_km_per_s": 4.3, "lifetime_ps": 90, "percent_of_heat": 6.8}, {"branch": 3, "at": "q = (1/7, 0, 0)", "equivalent_wavevectors": 4, "frequency_cm-1": 60, "speed_km_per_s": 7.3, "lifetime_ps": 31, "percent_of_heat": 6.6}, {"branch": 3, "at": "q = (1/7, 0, 1/5)", "equivalent_wavevectors": 8, "frequency_cm-1": 86, "speed_km_per_s": 7.3, "lifetime_ps": 13, "percent_of_heat": 5.0}, {"branch": 2, "at": "q = (1/7, 0, 1/5)", "equivalent_wavevectors": 8, "frequency_cm-1": 42, "speed_km_per_s": 3.8, "lifetime_ps": 41, "percent_of_heat": 4.0}, {"branch": 1, "at": "q = (0, 0, 1/5)", "equivalent_wavevectors": 2, "frequency_cm-1": 35, "speed_km_per_s": 4.3, "lifetime_ps": 95, "percent_of_heat": 3.5}, {"branch": 2, "at": "q = (1/7, 1/7, 1/5)", "equivalent_wavevectors": 8, "frequency_cm-1": 60, "speed_km_per_s": 4.2, "lifetime_ps": 32, "percent_of_heat": 3.4}, {"branch": 2, "at": "q = (0, 0, 1/5)", "equivalent_wavevectors": 2, "frequency_cm-1": 35, "speed_km_per_s": 4.2, "lifetime_ps": 90, "percent_of_heat": 3.2}, {"branch": 1, "at": "q = (1/7, 0, 1/5)", "equivalent_wavevectors": 8, "frequency_cm-1": 39, "speed_km_per_s": 3.4, "lifetime_ps": 37, "percent_of_heat": 2.9}], "heat_capacity_weighted_anharmonic_linewidth_percent_of_frequency": 2.2, "cubic_forces_at_classical_thermal_displacements_percent_of_harmonic": 21, "four_phonon_percent_of_heat_carrying_phonons_scattering": 6, "tunnelling_percent_of_conductivity": 6}, "ground_state": {"method": "r²SCAN+U", "program": "dft", "energy_above_hull_meV_per_atom": 2, "magnetic_order": "ferrimagnetic"}, "notes_on_the_results": {"notes": ["The conductivity would be 6% higher without four-phonon scattering, and unchanged in the relaxation-time approximation.", "Our own correction for the longest sound waves, which phono3py's mesh samples poorly, gives 19% of the conductivity.", "The grains' walls are taken to scatter every phonon. The conductivity in grains includes 0.68 W/(m K) of tunnelling, which was calculated again with the walls' scattering added to the modes' widths. The values by axis within one grain include tunnelling.", "Tunnelling isn't calculated again for the mean values without four-phonon scattering and with one isotope of each element, but is held at 0.68 W/(m K).", "By the fitted force constants, the lowest optical mode at Γ is 131 cm⁻¹, moving the atoms mostly perpendicular to c, with 45% of its kinetic energy on Ga, 41% on Co and 11% on O; and the lowest mode of the waves that double the cell, at Z, is 82 cm⁻¹, moving the atoms mostly perpendicular to c, with 31% of its kinetic energy on Ga, 27% on Co, 23% on O (12% on O2 and 11% on O1) and 19% on Cr. A mode can be low because its atoms are heavy, so these shares needn't show which atom is held most loosely.", "A separate calculation of its harmonic spectrum, by frozen waves, found no imaginary mode at its own wavevectors."]}, "run_times": {"this_property": ["Drawing of randomly displaced supercells: 2 s on 4 vCPUs (Intel Xeon).", "r²SCAN+U single point, 54 runs (spin-polarised): from 22 s (84 atoms, 4 k-points) to 2.6 min (140 atoms, 2×2×2 k-mesh) on 16 vCPUs, summing to 43 min.", "PBEsol+U single point, 3 runs (28 atoms, spin-polarised): from 18 s (36 k-points) to 60 s (150 k-points) on 4 vCPUs (AMD EPYC), summing to 1.8 min.", "PBEsol+U search for the lowest filling of the orbitals (28 atoms, 8 k-points, spin-polarised, light settings): 40 s on 4 vCPUs (AMD EPYC).", "PBEsol+U relaxation (28 atoms, 36 k-points, spin-polarised, 5 steps): 18 s on 16 vCPUs (AMD EPYC).", "PBEsol+U single point with band energies, 3 runs (28 atoms, 150 k-points, spin-polarised): from 31 s (bands at 47 k-points) to 38 s (bands at 66 k-points) on 16 vCPUs (AMD EPYC), summing to 1.7 min.", "PBEsol+U DFPT permittivity and Born charges with their ground state (28 atoms, 64 k-points, further k-points of its own for the field's response, spin-polarised): 47 s on 16 vCPUs (AMD EPYC).", "phono3py and FourPhonon, phonon Boltzmann transport with three-phonon scattering and randomly sampled four-phonon processes, after a fit of force constants to given forces (28 atoms, 245 three-phonon q-points): 4.2 min on 16 vCPUs (AMD EPYC).", "Together these used 14 vCPU-hours."]}}